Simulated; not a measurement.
{"formula": "Ca2Pd2Al3", "space_group": "C2/m", "property": "relaxed structure and formation energy", "method": {"name": "r²SCAN", "program": "dft", "known_error": "On alloys and other crystals with few anions or none in our tests, it missed measured formation enthalpies by 0.05 eV per atom and volumes by 1.5% on average. Its competing phases and elements may have used any of our builds. Put on one zero, their energies agreed within 0.13 meV per atom in nine of ten, but about one magnetic run in fifty ended in another state."}, "notes": ["A learned potential took the relaxation's first steps, and DFT finished it. No distortion of lower symmetry was looked for, except any that an order of spins or orbitals brings, so the crystal may be unstable against one.", "The hull is built from a list of measured and predicted phases of these elements, in the same method. Most of those were relaxed by a learned potential and then loosely by DFT, which in a few left the potential's cell as it was.", "In our tests the cohesive energies of 22 transition metals missed by 0.4 eV per atom on average, and a compound carries its elements' errors in proportion.", "The states at the Fermi level are averaged over about 0.1 eV.", "A label such as Al1 counts that element's sites, in the structure's order.", "The formation energy is relative to fcc Ca, fcc Pd (ferromagnetic in r²SCAN, unlike the real metal; the moments lower that metal by about 10 meV per Pd atom) and fcc Al.", "Our list of phases has no other structure of this formula, so none was compared."], "structure": {"cell": {"a": 10.626, "b": 4.187, "c": 7.276, "beta": 117.9}, "sites": [["Ca", "4i", 0.3604, 0, 0.2305], ["Pd", "4i", 0.3732, 0, 0.7938], ["Al", "2a", 0, 0, 0], ["Al", "4i", 0.1512, 0, 0.4377]], "relaxed_in": "r²SCAN", "before_relaxation": {"source": "a calculated one from the Alexandria database", "space_group": "C2/m", "cell": {"a": 10.633, "b": 4.193, "c": 7.308, "beta": 117.44}, "sites": [["Ca", "4i", 0.3601, 0, 0.2304], ["Pd", "4i", 0.3715, 0, 0.7932], ["Al", "2a", 0, 0, 0], ["Al", "4i", 0.1485, 0, 0.4385]]}}, "values": {"formation_energy_eV_per_atom": -0.724, "energy_above_hull_meV_per_atom": 1, "cohesive_energy_eV_per_atom": 4.03, "band_gap_eV": 0.0, "states_at_fermi_level_per_eV_per_atom": 0.36, "unenhanced_sommerfeld_coefficient_mJ_per_K2_per_mol_of_atoms": 0.85, "density_g_per_cm3": 4.34, "volume_Å3_per_atom": 20.44, "magnetic_order": "none", "dimensions_of_bonding": 3, "is_polar": false, "nearest_neighbours_Å": {"Pd–Al": 2.56, "Ca–Pd": 2.92}, "neighbours": {"Ca": "4 Pd (1 at 2.92, 2 at 3.19 and 1 at 3.24 Å), 8 Al at 3.22 to 3.44 Å and 3 Ca (1 at 3.65 and 2 at 3.71 Å)", "Pd": "5 Al (3 at 2.56 and 2 at 2.62 Å), 4 Ca (1 at 2.92, 2 at 3.19 and 1 at 3.24 Å) and 1 Pd at 2.95 Å", "Al1": "4 Pd at 2.56 Å, 2 Al at 2.82 Å and 6 Ca (2 at 3.39 and 4 at 3.42 Å) [distorted icosahedron]", "Al2": "3 Pd (1 at 2.56 and 2 at 2.62 Å), 3 Al (2 at 2.80 and 1 at 2.82 Å) and 5 Ca (1 at 3.22, 2 at 3.24 and 2 at 3.44 Å)"}, "lowest_mixture_of_other_formulas": [{"formula": "CaPdAl2", "space_group": "Cmcm", "share_of_atoms": 0.571, "formation_energy_eV_per_atom": -0.702, "structure_is_by_analogy": true}, {"formula": "CaPdAl", "space_group": "Pbcm", "share_of_atoms": 0.429, "formation_energy_eV_per_atom": -0.756, "structure_is_from": "the Materials Project"}], "energy_above_that_mixture_meV_per_atom": 1}, "notes_on_the_results": {"notes": ["The relaxed crystal is itself among the listed phases, one from Alexandria.", "No moments survive from a start with parallel spins."]}, "run_times": {"relaxation_and_ground_state": ["The learned potential PET-MAD, first guess at the structure, which DFT may not use (7 atoms): 14 s on 4 vCPUs (AMD EPYC).", "r²SCAN single point, 3 runs (7 atoms): from 8 s (240 k-points, light settings) to 15 s (240 k-points, spin-polarised, light settings) on 4 vCPUs (AMD EPYC), summing to 35 s.", "r²SCAN single point (7 atoms, 672 k-points): 7 s on 16 vCPUs (AMD EPYC).", "r²SCAN relaxation, 2 runs (7 atoms): 12 s (672 k-points, 4 steps) and 13 s (288 k-points, 6 steps) on 16 vCPUs (AMD EPYC).", "r²SCAN single point with band energies (7 atoms, 300 k-points, bands at 424 k-points): 11 s on 16 vCPUs (AMD EPYC).", "Together these used 15 vCPU-minutes."]}}